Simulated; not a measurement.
{"formula": "Ca2MgO3", "space_group": "P-3m1", "property": "point defect", "of": {"defect": "Co on Mg's site"}, "method": {"name": "r²SCAN supercell at one k-point, searched from several starting structures in PBEsol, relaxed in VASP, given its energies by single points in our DFT code, corrected for its size, and set against HSE06's band edges", "program": "VASP 6.6.1 for the supercells' structures, with our DFT code for their energies, our DFT code for the band edges and the permittivity, and pydefect 0.10.1 for the correction", "known_error": "Twenty-nine levels of Ti to Cu, nearly all in tetrahedral semiconductors, were 0.2 eV from measured ones on average, but both in gaps of over 3.5 eV were 0.8 too high; formation energies were 0.5 eV off for Schottky and Frenkel pairs, nearly all in halides, and a like calculation of neutral oxygen vacancies was 0.8 eV off. All those tests but the oxygen vacancies' had VASP's energies for the supercells, and not our DFT code's. The cells weren't relaxed again in our DFT code, which would usually change the energies only slightly. A capture's relaxation and emission peak are more sensitive to that."}, "notes": ["Charges from +3 to −1 were calculated, in a supercell of 54 atoms whose images lie 9.8 Å apart. There, at one mean-value k-point, away from Γ, VASP relaxed 25 defect structures with PBEsol, and then, with r²SCAN, the best at each charge that the defect held. A relaxation stops, often at its first step in the second functional, once it is predicted to gain under 4 meV more in the first or 8 meV in the second, and that gain is counted. One that runs out of steps may have up to 50 meV left. The size correction (after Kumagai and Oba) uses a static permittivity of 13.2 to 13.9 by axis.", "The remaining notes are on the crystal's structure and ground state.", "The gap in r²SCAN is typically 20 to 30% too narrow, by our tests."], "caution": "Some of these results are doubtful; see the notes after them.", "structure": {"cell": {"a": 3.257, "c": 7.999}, "sites": [["Ca", "2d", "1/3", "2/3", 0.323], ["Mg", "1a", 0, 0, 0], ["O", "1b", 0, 0, 0.5], ["O", "2d", "1/3", "2/3", 0.8536]], "relaxed_in": "r²SCAN", "starting_structure": "a calculated one from the Open Quantum Materials Database"}, "values": {"host_band_gap_eV": 5.73, "stable_charges": [3, 2, 1, 0, -1], "transition_levels": [{"charges": "+3/+2", "above_valence_band_eV": 0.01, "below_conduction_band_eV": 5.72}, {"charges": "+2/+1", "above_valence_band_eV": 0.83, "below_conduction_band_eV": 4.9}, {"charges": "+1/0", "above_valence_band_eV": 1.72, "below_conduction_band_eV": 4.01}, {"charges": "0/-1", "above_valence_band_eV": 3.92, "below_conduction_band_eV": 1.81}], "formation_energy_with_fermi_level_at_valence_band_top_eV": {"+3": -2.52, "+2": -2.51, "+1": -1.69, "0": 0.03, "-1": 3.95}, "formation_energy_with_fermi_level_in_mid_gap_eV": 0.03, "growth_for_these_energies": {"favours_the_defect": "most", "chemical_potentials_from_elements_at_0_K_eV": {"Co": 0.0, "Mg": -3.56}, "in_equilibrium_with": ["the phases into which the crystal would decompose, in its place", "elemental Co", "solid MgO from the Materials Project", "solid Co₃O₄ from the Materials Project"]}, "unpaired_electrons": {"+3": 2, "+2": 1, "+1": null, "0": 3, "-1": 2}, "capture_of_a_carrier": {"charge_before": -1, "captures": "hole", "zero_phonon_line_eV": 3.92, "relaxation_energy_eV": 0.99, "mean_phonon_energy_meV": 58, "huang_rhys_factor": 17.1, "classical_barrier_to_nonradiative_capture_eV": 2.18, "emission_peak_if_radiative_eV": 2.93, "emission_width_at_300_K_eV": 0.63}}, "ground_state": {"method": "r²SCAN", "program": "our DFT code", "energy_above_hull_meV_per_atom": 80, "magnetic_order": "none"}, "notes_on_the_results": {"notes": ["Aligned by the mean electrostatic potential, HSE06's valence-band top lies 0.76 eV below r²SCAN's, and its conduction-band bottom 0.38 eV above r²SCAN's, whose gap is 4.59 eV with the supercell's settings. Unless it is said below, a deep level stays put while those edges move, so its depth changes by that edge's shift.", "The formation energies and levels are from single points in our DFT code with r²SCAN, at the same k-point, on the structures that VASP relaxed: the perfect cell's and the defect's at charges of +3, +2, +1, 0 and −1. The elements' energies are our DFT code's too, as the chemical potentials are. The structures, the spins, the orbitals that decide which states count and the relaxation that follows a capture are VASP's. So are r²SCAN's own gap and band edges above, and the energy by which the perfect crystal traps a carrier, which therefore compares only roughly with the energies here.", "At a charge of +1, with four unpaired electrons and 78% of the atoms' spin on one Co, it has 6 O at 2.00 to 2.20 Å, where Mg had 6 O at 2.22 Å. At a charge of 0, with three unpaired electrons and 90% of the atoms' spin on one Co, it has 6 O at 2.23 Å, where Mg had 6 O at 2.22 Å. At a charge of +2, with one unpaired electron and 90% of the atoms' spin on one Co, it has 6 O at 1.99 to 2.06 Å, where Mg had 6 O at 2.22 Å. At a charge of +3, with two unpaired electrons and 78% of the atoms' spin on one Co, it has 6 O at 1.93 to 1.98 Å, where Mg had 6 O at 2.22 Å. At a charge of −1, with two unpaired electrons and 92% of the atoms' spin on one Co, it has 6 O at 2.30 to 2.34 Å, where Mg had 6 O at 2.22 Å.", "These energies put the crystal 80 meV per atom above its competing phases of other formulas, so it is taken as level with them, which narrows the chemical potentials' range or fixes them.", "At a charge of −1 the defect can capture a hole from the valence-band top, which frees 3.92 eV. The atoms then move, by 1.4 amu^½ Å in mass-weighted distance, and give 0.99 eV to phonons, so the emission peaks at 2.93 eV. Of that relaxation, 0.50 eV is the correction for the cell's size, mostly for the ions' polarisation beyond it. The motion and its forces are only those within the cell. By the forces that set off that motion, the phonons' mean energy is 58 meV, and so the Huang–Rhys factor is 17. That makes the band 0.56 eV wide at half its height in the cold, and 0.63 eV at 300 K. The two states' parabolas cross 2.2 eV up, which is the classical barrier to capture without light. Any error in HSE06's gap passes into these energies. Stiff modes rule the phonons' mean energy, so the Huang–Rhys factor is a lower bound. This isn't the light of a transition within Co's own d or f shells, which wasn't calculated. The hole is taken from its band's edge, though by this method it first traps itself in this crystal, by 0.40 eV, which would lower the zero-phonon line by as much. In our tests in GaN, this method's emission peaks were 0.15 to 0.9 eV too low.", "Where Co has a partly filled d or f shell, its levels are less sure, since r²SCAN misplaces such a shell. The spin isn't settled, since with no unpaired electrons the charge of +1 lies only about 0.02 eV higher than with four. That near the valence-band top, and at so high a charge, (+3/+2) may not lie in the gap at all, given the error of the correction for the cell's size.", "O₂ is taken as no richer than at 1000 K and 1 bar, and all else is at 0 K. With the Fermi level less than 1.69 eV above the valence-band top, or less than 1.78 eV below the conduction-band bottom, its energy is below zero, so it would form until it had pushed the Fermi level back. No growth is in equilibrium with so unstable a crystal. Its own atoms' chemical potentials are on average 0.08 eV higher than those that are used, and one element's may be many times that, which would shift the formation energies, but not the levels.", "The size correction reaches 1.7 eV, so the energy at a charge of +3 is less sure. The level (+3/+2) lies inside r²SCAN's own valence band, and would leave the gap if it moved with that edge to HSE06's. By this method, the last hole at a charge of +3 is bound hardly more deeply, if at all, than one that traps itself in the perfect crystal, which gains 0.40 eV with its self-interaction avoided. So it may belong or pass to the host, and that charge may not be stable. Only the nearest neighbours are listed, so longer bonds may be left out. HSE06 often makes so wide a gap too narrow, by a few tenths of an eV or, in the widest, by over 2 eV, so levels may lie further from one edge or both than is given, and one just inside the true gap may be missed. The edges' error also passes into the formation energies of charged states, and of those with a shallow or localised carrier."]}, "run_times": {"this_property": ["Our DFT code, r²SCAN single point, 7 runs: from 2 s (6 atoms, 144 k-points) to 84 s (54 atoms, 1 k-point, spin-polarised) on 4 vCPUs (Intel Xeon), summing to 5.7 min.", "Our DFT code, HSE06 single point with band energies (6 atoms, 72 k-points, bands at 1 k-point): 7 s on 16 vCPUs (AMD EPYC).", "Our DFT code, r²SCAN single point with band energies (6 atoms, 243 k-points, bands at 4 k-points): 4 s on 4 vCPUs (Intel Xeon 6975P-C).", "Our DFT code, r²SCAN DFPT Γ-point phonons, permittivity and Born charges with their ground state (6 atoms, 144 k-points, further k-points of its own for the field's response): 19 s on 4 vCPUs (AMD EPYC).", "pydefect, finite-size charge corrections, 30 runs: 2 to 3 s each on 4 vCPUs, summing to 63 s.", "Its runs, timed or not, include those on the perfect crystal, and any on an element, but not those behind its hull of competing phases."]}}